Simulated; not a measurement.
{"formula": "Sr6NiAg", "space_group": "P-31c", "property": "relaxed structure and formation energy", "method": {"name": "r²SCAN", "program": "dft", "known_error": "On magnetic metals in our tests, it missed measured formation enthalpies by 0.08 eV per atom and volumes by 2% on average. Its competing phases and elements may have used any of our builds. Put on one zero, their energies agreed within 0.13 meV per atom in nine of ten, but about one magnetic run in fifty ended in another state."}, "notes": ["A learned potential took the relaxation's first steps, and DFT finished it. No distortion of lower symmetry was looked for, except any that an order of spins or orbitals brings, so the crystal may be unstable against one.", "The hull is built from a list of measured and predicted phases of these elements, in the same method. Most of those were relaxed by a learned potential and then loosely by DFT, which in a few left the potential's cell as it was.", "In our tests the cohesive energies of 22 transition metals missed by 0.4 eV per atom on average, and a compound carries its elements' errors in proportion.", "The states at the Fermi level are averaged over about 0.1 eV.", "The formation energy is relative to fcc Sr (ferromagnetic in r²SCAN, unlike the real metal; the moments lower that metal by about 8 meV per Sr atom), ferromagnetic fcc Ni and fcc Ag.", "Our list of phases has no other structure of this formula, so none was compared.", "r²SCAN can give a metal moments that are too large, or that the real one lacks, and can choose the wrong order."], "caution": "Some of these results are doubtful; see the notes after them.", "structure": {"cell": {"a": 7.52, "c": 14.511}, "sites": [["Sr", "12i", 0.0018, 0.3217, 0.6196], ["Ni", "2b", 0, 0, 0], ["Ag", "2c", "1/3", "2/3", 0.25]], "relaxed_in": "r²SCAN", "before_relaxation": {"source": "a calculated one from the Alexandria database", "space_group": "P-31c", "cell": {"a": 7.521, "c": 14.459}, "sites": [["Sr", "12i", 0.0055, 0.3226, 0.6201], ["Ni", "2b", 0, 0, 0], ["Ag", "2c", "1/3", "2/3", 0.25]]}}, "values": {"formation_energy_eV_per_atom": -0.038, "energy_above_hull_meV_per_atom": 46, "cohesive_energy_eV_per_atom": 2.32, "band_gap_eV": 0.0, "states_at_fermi_level_per_eV_per_atom": 0.61, "unenhanced_sommerfeld_coefficient_mJ_per_K2_per_mol_of_atoms": 1.44, "density_g_per_cm3": 3.24, "volume_Å3_per_atom": 44.42, "magnetic_order": "ferrimagnetic", "kind_of_order_is_decided_in_this_method": false, "net_moment_μB_per_formula_unit": 0.04, "dimensions_of_bonding": 3, "is_polar": false, "nearest_neighbours_Å": {"Sr–Ni": 2.97, "Sr–Ag": 3.19}, "neighbours": {"Sr": "1 Ni at 2.97 Å and 1 Ag at 3.19 Å (Ni–Sr–Ag 133°)", "Ni": "6 Sr at 2.97 Å [octahedron]", "Ag": "6 Sr at 3.19 Å [octahedron]"}, "energy_above_that_mixture_meV_per_atom": 46}, "notes_on_the_results": {"notes": ["The magnetic order is undecided, since a rougher run with opposed spins, which are slight within the atomic spheres, ended near or below parallel spins and wasn't followed up."]}, "run_times": {"relaxation_and_ground_state": ["The learned potential PET-OMat, first guess at the structure, which DFT may not use (16 atoms): 15 s on 4 vCPUs (Intel Xeon).", "r²SCAN single point, 2 runs (16 atoms): 26 s (75 k-points, light settings) and 1.8 min (18 k-points, spin-polarised) on 4 vCPUs (Intel Xeon).", "r²SCAN single point, 9 runs (spin-polarised, light settings): from 16 s (16 atoms, 75 k-points) to 20 min (32 atoms, 48 k-points) on 16 vCPUs, summing to 41 min.", "r²SCAN relaxation, 4 runs (16 atoms): from 23 s (75 k-points, 4 steps) to 6.5 min (196 k-points, spin-polarised, 2 steps) on 16 vCPUs, summing to 8.3 min.", "r²SCAN single point with band energies (16 atoms, 196 k-points, bands at 68 k-points, spin-polarised): 4.2 min on 16 vCPUs (Intel Xeon).", "Together these used 14 vCPU-hours."]}}